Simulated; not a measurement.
{"formula": "ZnSc4N3", "space_group": "P6_3/mmc", "property": "magnetic ground state among collinear orders", "method": {"name": "r²SCAN", "program": "dft", "known_error": "On metals with no moment on V to Ni or in an f shell in our tests, it told rightly whether a magnet has a net moment or is an antiferromagnet in 4 of 7, gave moments to 7 of 18 that have no magnetic order, and made weak magnets' moments several times too large. Its competing phases and elements may have used one too. Put on one zero, their energies agreed within 0.13 meV per atom in nine of ten, but about one magnetic run in fifty ended in another state."}, "notes": ["The moments are spins alone, and a site's is that within a sphere whose radius is about 0.4 of its atom's shortest bond.", "A label such as Sc1 counts that element's sites, in the structure's order.", "This is the lowest state found from seven collinear starts."], "caution": "Some of these results are doubtful; see the notes after them.", "structure": {"cell": {"a": 3.19, "c": 24.659}, "sites": [["Zn", "2c", "1/3", "2/3", 0.25], ["Sc", "4e", 0, 0, 0.1547], ["Sc", "4f", "1/3", "2/3", 0.0514], ["N", "2a", 0, 0, 0], ["N", "4f", "1/3", "2/3", 0.6071]], "relaxed_in": "r²SCAN", "starting_structure": "a calculated one from the Open Quantum Materials Database"}, "values": {"magnetic_order": "ferromagnetic", "kind_of_order_is_decided_in_this_method": false, "net_moment_μB_per_formula_unit": 0.29, "magnetisation_T": 0.031, "site_moments_μB": {"Zn": 0.04, "Sc1": 0.04}, "spin_polarisation_at_fermi_level_percent": -42}, "ground_state": {"method": "r²SCAN", "program": "dft", "energy_above_hull_meV_per_atom": 68}, "notes_on_the_results": {"notes": ["Its moments are too faint for the states to be ranked, so the kind of order isn't decided.", "The polarisation is averaged over about 0.1 eV, and is negative since it favours the minority spin.", "DFT often gives a metal weak moments that the real one lacks, so this one's may not be real."]}}